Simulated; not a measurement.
{"formula": "Sc3IrGa2AlGe2", "space_group": "Amm2", "property": "Bader charges", "method": {"name": "r²SCAN, with Bader's analysis of the density", "program": "our DFT code", "known_error": "In our tests on over 100 crystals, our DFT code's and VASP's mean charges of an element differed by 0.01 e in the median, and by about 0.3 e at most, in perchlorates, where our DFT code's match a calculation with all the electrons."}, "notes": ["A Bader charge is not an oxidation state: in a salt it's usually smaller, and in an alloy it also counts how the atoms share the space.", "Our own script averages the atoms' charges, and gives any maximum of the density on a bond between two like atoms of a non-metal or metalloid to those atoms.", "Electrons between the atoms, as in an electride, count as an atom's unless the density has a maximum there.", "The values leave out spin–orbit coupling."], "structure": {"cell": {"a": 4.062, "b": 11.586, "c": 6.636}, "sites": [["Sc", "2a", 0, 0, 0], ["Sc", "4d", 0, 0.207, 0.3826], ["Ir", "2a", 0, 0, 0.5838], ["Ga", "4e", 0.5, 0.1212, 0.7063], ["Al", "2b", 0.5, 0, 0.355], ["Ge", "4e", 0.5, 0.1648, 0.0896]], "relaxed_in": "r²SCAN", "starting_structure": "a calculated one from the Open Quantum Materials Database"}, "values": {"mean_charges_e": {"Sc": 1.54, "Ir": -2.71, "Ga": 0.03, "Al": 1.73, "Ge": -1.85}, "mean_basin_volumes_Å3": {"Sc": 11.5, "Ir": 28.5, "Ga": 16.1, "Al": 7.7, "Ge": 26.6}}, "ground_state": {"method": "r²SCAN", "program": "our DFT code", "energy_above_hull_meV_per_atom": 0, "magnetic_order": "none"}, "run_times": {"this_property": ["Our DFT code, r²SCAN single point with Bader charges (9 atoms, 540 k-points): 52 s on 4 vCPUs (AMD EPYC)."]}}